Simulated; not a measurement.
{"formula": "BaAuSn3", "space_group": "I4mm", "property": "Mössbauer parameters", "of": {"nucleus": "119Sn"}, "method": {"name": "r²SCAN", "program": "dft", "known_error": "In our tests its isomer shifts missed 27 measured ones by 0.12 mm/s on average, and its splittings were typically a quarter off, and too large for tin(II)."}, "notes": ["The parameters are for atoms at rest. The splitting has the sign of eQVzz, for the excited nucleus's tabulated quadrupole moment Q of −132 mb (Stone, IAEA, INDC(NDS)-0833, 2021). A site's number counts its element's sites in the structure's order.", "The isomer shift is against CaSnO₃ or SnO₂, from the density at the nucleus by a straight line that is fitted to measured shifts. How well it ranks similar crystals hasn't been tested.", "Spin–orbit coupling is left out, which can move the gradients at and beside Au and Sn. In our tests it moved some heavy elements' by next to nothing, and Bi's in Bi₂Se₃ by over half."], "values": {"sites": {"Sn1": {"isomer_shift_mm_per_s": 2.07, "quadrupole_splitting_mm_per_s": 0.51, "Vzz_1e21_V_per_m2": -6.19, "asymmetry": 0, "Vzz_axis": "along c (towards a neighbouring Au)"}, "Sn2": {"isomer_shift_mm_per_s": 2.35, "quadrupole_splitting_mm_per_s": 1.07, "Vzz_1e21_V_per_m2": -11.7, "asymmetry": 0.8, "Vzz_axis": "along c"}}, "mean_isomer_shift_mm_per_s": 2.26}, "structure": {"cell": {"a": 5.059, "c": 11.176}, "sites": [["Ba", "2a", 0, 0, 0], ["Au", "2a", 0, 0, 0.355], ["Sn", "2a", 0, 0, 0.5995], ["Sn", "4b", 0, 0.5, 0.2482]], "relaxed_in": "r²SCAN", "starting_structure": "a measured one from the Crystallography Open Database"}, "ground_state": {"method": "r²SCAN", "program": "dft", "energy_above_hull_meV_per_atom": 0, "magnetic_order": "none"}, "notes_on_the_results": {"notes": ["By Löwdin's projections, Sn1's valence shell holds 1.43 s and 2.76 p electrons, of which the p orbital along the axis of Vzz holds 1.01 electrons, and the two across it 0.88 each on average; Sn2's valence shell holds 1.54 s and 2.67 p electrons, of which the p orbital along the axis of Vzz holds 0.99 electrons, and the two across it 0.84 each on average. These counts move charge from anions to cations, so they compare only between sites with like neighbours, and to about 0.03 electron. So small an imbalance says little about the gradient. In a few test crystals an s electron was worth about +3.6 mm/s of shift, and a p electron −0.4."]}, "run_times": {"this_property": ["r²SCAN single point with electric field gradients (5 atoms, 3,200 k-points): 9 s on 16 vCPUs (AMD EPYC).", "r²SCAN single point with electric field gradients (5 atoms, 1,600 k-points): 22 s on 4 vCPUs (AMD EPYC).", "r²SCAN single point (5 atoms, 600 k-points): 12 s on 4 vCPUs (AMD EPYC).", "Together these used 4.7 vCPU-minutes."]}}